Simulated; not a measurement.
{"formula": "DyFeO3", "space_group": "Pnma", "property": "relaxed structure and ground state", "method": {"name": "r²SCAN0", "program": "our DFT code", "in_general": "The crystal is relaxed with density functional theory in our DFT code, a plane-wave PAW code, using r²SCAN0, a hybrid of r²SCAN with a quarter of exact exchange, with spin. DFT starts from a learned potential's guess (PET-MAD or PET-OMat) where that lies near the starting structure, and from the starting structure too where the guess goes far. A few collinear magnetic orders are tried wherever a moment survives, and the relaxation keeps the starting symmetry unless such an order lowers it. All this is at 0 K, for perfectly ordered crystals, without zero-point energy, spin–orbit coupling, a Hubbard U or long-range dispersion forces. Here r²SCAN relaxes each crystal first and searches its magnetic orders. r²SCAN0 then relaxes it again on a coarser k-mesh, and its energy is corrected to the usual mesh by the change that r²SCAN shows between the two. In HSE06, where we tested it, that leaves an error of about 2 meV per atom in an insulator, and up to 20 in a metal. Where both functionals give a crystal no moments and a gap of over 0.15 eV, and r²SCAN shows that the coarser mesh displaces its structure, that is corrected in the same way.", "caveats": ["Holding 4f in the core can leave false steps in formation energy against La and Lu, which keep it in the valence. We haven't measured them in r²SCAN0. A frozen 4f shell overstates the lanthanides' contraction. In our r²SCAN tests against measured cells, insulators' volumes were typically 2% too large with Pr or Nd and 1 to 2% too small with Dy to Tm, against 0.5% too large with Y, La or Lu.", "Our PAW files hold the 4f electrons of Dy in the core, as those of a trivalent ion, so its 4f moments and levels are left out unless a method treats that shell by name."]}, "notes": ["Dy is calculated as trivalent, with its 4f electrons held in the core, so their moment and levels are left out. Its PAW file is pslibrary's, regenerated by Quantum ESPRESSO 7.5's atomic code with an added f projector that was set by agreement with VASP.", "Holding 4f in the core can leave false steps in formation energy against La and Lu, which keep it in the valence. We haven't measured them in r²SCAN0. A frozen 4f shell overstates the lanthanides' contraction. In our r²SCAN tests against measured cells, insulators' volumes were typically 2% too large with Pr or Nd and 1 to 2% too small with Dy to Tm, against 0.5% too large with Y, La or Lu."], "values": {"volume_Å3_per_atom": 11.05, "density_g_per_cm3": 8.01, "formation_energy_eV_per_atom": -3.057, "band_gap_eV": 5.13, "least_direct_gap_eV": 5.13, "magnetic_order_without_4f_moments": "antiferromagnetic", "net_spin_moment_without_4f_moments_μB_per_formula_unit": 0.0, "largest_atomic_spin_moment_without_4f_moments_μB": 4.06}, "structure": {"cell": {"a": 5.559, "b": 7.571, "c": 5.25}, "sites": [["Dy", "4c", 0.0683, 0.25, 0.4813], ["Fe", "4a", 0, 0, 0], ["O", "4c", 0.4608, 0.25, 0.6107], ["O", "8d", 0.1961, 0.5571, 0.6937]], "relaxed_in": "r²SCAN0", "starting_structure": "a measured one from the Crystallography Open Database", "before_relaxation": {"space_group": "Pnma", "cell": {"a": 5.596, "b": 7.629, "c": 5.301}, "sites": [["Dy", "4c", 0.0666, 0.25, 0.4828], ["Fe", "4a", 0, 0, 0], ["O", "4c", 0.4626, 0.25, 0.6081], ["O", "8d", 0.1967, 0.5557, 0.6925]]}}, "measured": ["Measured at 293 K: a = 5.596 Å, b = 7.629 Å and c = 5.301 Å (Streltsov and Ishizawa, Acta Crystallographica B, 1999; COD 2003125). The relaxed volume is 2.4% smaller. In the measured cell, the relaxed fractional coordinates put every atom within 0.02 Å of its measured place."], "notes_on_the_results": {"notes": ["Relaxed DyFeO₃: space group Pnma, 20 atoms in the primitive cell, 11.05 Å³ per atom, 8.01 g/cm³", "Neighbours: Dy has 8 O at 2.22 to 2.67 Å [1 more O at 3.16 Å]. Fe has 6 O (4 at 1.99 and 2 at 2.02 Å) [FeO₆ octahedron]. O1 has 2 Fe at 1.99 Å (144° apart) and 2 Dy at 2.22 and 2.29 Å. O2 has 2 Fe at 1.99 and 2.02 Å (145° apart) and 3 Dy (1 at 2.27, 1 at 2.48 and 1 at 2.67 Å). The shortest Dy–Fe distance is 3.06 Å, Dy–Dy 3.69 Å and Fe–Fe 3.79 Å.", "Formation energy: −3.057 eV per atom, from hcp Dy (space group P6_3/mmc, with weak ferromagnetic 5d moments in r²SCAN0), ferromagnetic bcc Fe (space group Im-3m) and O₂ molecules.", "Magnetism: antiferromagnetic, with no net moment. Spins are opposed in all of the Fe–Fe pairs at 3.79 Å and in all at 3.82 Å. The spins form alternating (110) layers, 2.2 Å apart. The pairs that O bridges at over 140° are Fe–O–Fe at 3.79 Å (144°) and 3.82 Å (145°), all opposed. The moments within atomic spheres, whose radii are about 0.4 of each atom's shortest bond and so grow with it, are Fe ±4.06 μB. Dy's 4f moment is left out, since its 4f electrons are held in the core. r²SCAN searched the magnetic orders from 18 collinear starts, and its best with opposed spins was then relaxed in r²SCAN0, as were parallel spins. In r²SCAN0 it lies 160 meV per Fe below them. In r²SCAN itself, the best order with opposed spins lies 281 meV per Fe below parallel spins.", "r²SCAN had relaxed the crystal to 11.17 Å³ per atom.", "Band gap (r²SCAN0): 5.13 eV, direct, at the zone-boundary point k = (0, 0.5, 0.5). On this structure r²SCAN's gap is 1.64 eV, and direct. Here k is in the reciprocal axes of the conventional cell."]}, "run_times": {"this_calculation": ["Our DFT code, r²SCAN single point, 7 runs (20 atoms): from 12 s (72 k-points, light settings) to 34 s (24 k-points, spin-polarised) on 4 vCPUs (Intel Xeon), summing to 2.5 min.", "Our DFT code, r²SCAN single point, 22 runs (spin-polarised): from 7 s (20 atoms, 72 k-points, light settings) to 46 s (40 atoms, 32 k-points, light settings) on 16 vCPUs, summing to 8.0 min.", "Our DFT code, r²SCAN relaxation, 2 runs (20 atoms, spin-polarised): 12 s (54 k-points, 6 steps) and 17 s (90 k-points, 5 steps) on 16 vCPUs (Intel Xeon).", "Our DFT code, r²SCAN0 single point, 4 runs (20 atoms, 24 k-points, spin-polarised): 1.7 to 2.4 min each on 16 vCPUs, summing to 8.5 min.", "Our DFT code, PBEsol+U single point, 2 runs (20 atoms, 18 k-points, spin-polarised): 17 to 18 s each on 4 vCPUs (Intel Xeon).", "Our DFT code, r²SCAN0 relaxation, 2 runs (20 atoms, 24 k-points, spin-polarised): 7.3 min (6 steps) and 12 min (5 steps) on 16 vCPUs.", "Our DFT code, r²SCAN single point with band energies, 2 runs (20 atoms, 200 k-points, spin-polarised): 20 s (bands at 101 k-points) and 39 s (bands at 20 k-points) on 16 vCPUs (AMD EPYC).", "Our DFT code, r²SCAN0 single point with band energies (20 atoms, 32 k-points, bands at 1 k-point, spin-polarised): 1.8 min on 16 vCPUs (AMD EPYC).", "Together these used 11 vCPU-hours."]}}